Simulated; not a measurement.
{"formula": "YSc5Al4", "space_group": "P4/mmm", "property": "magnetic ground state among collinear orders", "method": {"name": "r²SCAN", "program": "dft", "known_error": "On metals with no moment on V to Ni or in an f shell in our tests, it told rightly whether a magnet has a net moment or is an antiferromagnet in 4 of 7, gave moments to 7 of 18 that have no magnetic order, and made weak magnets' moments several times too large. Its competing phases and elements may have used any of our builds. Put on one zero, their energies agreed within 0.13 meV per atom in nine of ten, but about one magnetic run in fifty ended in another state."}, "notes": ["The moments are spins alone, and a site's is that within a sphere whose radius is about 0.4 of its atom's shortest bond.", "A label such as Sc2 counts that element's sites, in the structure's order.", "The polarisation is averaged over about 0.1 eV."], "caution": "Some of these results are doubtful; see the notes after them.", "structure": {"cell": {"a": 3.383, "c": 18.494}, "sites": [["Y", "1a", 0, 0, 0], ["Sc", "1d", 0.5, 0.5, 0.5], ["Sc", "2h", 0.5, 0.5, 0.1345], ["Sc", "2h", 0.5, 0.5, 0.3187], ["Al", "2g", 0, 0, 0.2267], ["Al", "2g", 0, 0, 0.4094]], "relaxed_in": "r²SCAN", "starting_structure": "a calculated one from the Alexandria database"}, "values": {"magnetic_order": "ferromagnetic", "kind_of_order_is_decided_in_this_method": false, "net_moment_μB_per_formula_unit": 0.73, "magnetisation_T": 0.04, "site_moments_μB": {"Y": 0.2, "Sc2": 0.11}, "spin_polarisation_at_fermi_level_percent": 25, "list_of_orders": [{"order": "parallel spins", "energy_meV_per_magnetic_atom": 0}, {"order": "spins opposed in all of the Y–Y pairs at 18.49 Å", "energy_meV_per_magnetic_atom": 0.6}, {"order": "no moments", "energy_meV_per_magnetic_atom": 2.5}]}, "ground_state": {"method": "r²SCAN", "program": "dft", "energy_above_hull_meV_per_atom": 55}, "notes_on_the_results": {"notes": ["By their coarse meshes of k-points, the list's energies can be several meV off.", "The magnetic order is undecided, since the lowest states are too close to rank with confidence. One of them has opposed spins and no net moment, and the values are for another. DFT often gives a metal weak moments that the real one lacks, so this one's may not be real.", "This is the lowest state found from eight collinear starts. The list's distances and energies, per magnetic atom, are from rougher runs with fewer k-points, on the structure relaxed from parallel spins. With the full k-points, and relaxed only where that promised a gain, the best other state lies within 0.1 meV per magnetic atom of it. The atoms that count as magnetic here are all of the Y and 2/5 of the Sc."]}}